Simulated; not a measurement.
{"formula": "Mg3AgZn8", "space_group": "P3m1", "property": "relaxed structure and formation energy", "method": {"name": "r²SCAN", "program": "dft", "known_error": "On alloys and other crystals with few anions or none in our tests, it missed measured formation enthalpies by 0.05 eV per atom and volumes by 1.5% on average. Its competing phases and elements may have used any of our builds. Put on one zero, their energies agreed within 0.13 meV per atom in nine of ten, but about one magnetic run in fifty ended in another state."}, "notes": ["A learned potential took the relaxation's first steps, and DFT finished it. No distortion of lower symmetry was looked for, except any that an order of spins or orbitals brings, so the crystal may be unstable against one.", "The hull is built from a list of measured and predicted phases of these elements, in the same method. Most of those were relaxed by a learned potential and then loosely by DFT, which in a few left the potential's cell as it was.", "In our tests the cohesive energies of 22 transition metals missed by 0.4 eV per atom on average, and a compound carries its elements' errors in proportion.", "The states at the Fermi level are averaged over about 0.1 eV.", "A label such as Mg1 counts that element's sites, in the structure's order.", "The formation energy is relative to hcp Mg, fcc Ag and hcp Zn.", "Our list of phases has no other structure of this formula, so none was compared."], "structure": {"cell": {"a": 5.075, "c": 8.456}, "sites": [["Mg", "1a", 0, 0, 0], ["Mg", "1a", 0, 0, 0.3769], ["Mg", "1b", "1/3", "2/3", 0.5082], ["Ag", "1b", "1/3", "2/3", 0.8749], ["Zn", "1c", "2/3", "1/3", 0.4442], ["Zn", "1c", "2/3", "1/3", 0.9427], ["Zn", "3d", 0.4976, 0.5024, 0.1919], ["Zn", "3d", 0.8357, 0.1643, 0.6939]], "relaxed_in": "r²SCAN", "before_relaxation": {"source": "a calculated one from the Alexandria database", "space_group": "P3m1", "cell": {"a": 5.199, "c": 8.39}, "sites": [["Mg", "1a", 0, 0, 0], ["Mg", "1a", 0, 0, 0.377], ["Mg", "1b", "1/3", "2/3", 0.5089], ["Ag", "1b", "1/3", "2/3", 0.8785], ["Zn", "1c", "2/3", "1/3", 0.4428], ["Zn", "1c", "2/3", "1/3", 0.9417], ["Zn", "3d", 0.4962, 0.5038, 0.1916], ["Zn", "3d", 0.8372, 0.1628, 0.6919]]}}, "values": {"formation_energy_eV_per_atom": -0.137, "energy_above_hull_meV_per_atom": 0, "cohesive_energy_eV_per_atom": 1.78, "band_gap_eV": 0.0, "states_at_fermi_level_per_eV_per_atom": 0.25, "unenhanced_sommerfeld_coefficient_mJ_per_K2_per_mol_of_atoms": 0.58, "density_g_per_cm3": 6.2, "volume_Å3_per_atom": 15.72, "magnetic_order": "none", "dimensions_of_bonding": 3, "is_polar": true, "nearest_neighbours_Å": {"Zn–Zn": 2.5, "Ag–Zn": 2.96, "Mg–Zn": 2.96}, "neighbours": {"Mg1": "12 Zn (3 at 2.96, 3 at 2.97 and 6 at 3.01 Å), 3 Ag at 3.12 Å and 1 Mg at 3.19 Å", "Mg2": "12 Zn (6 at 2.98, 3 at 2.99 and 3 at 3.05 Å) and 4 Mg (3 at 3.13 and 1 at 3.19 Å)", "Mg3": "12 Zn (9 at 2.98 and 3 at 3.04 Å), 1 Ag at 3.10 Å and 3 Mg at 3.13 Å", "Ag": "12 Zn (6 at 2.96, 3 at 2.99 and 3 at 3.04 Å) and 4 Mg (1 at 3.10 and 3 at 3.12 Å)", "Zn1": "6 Zn (3 at 2.58 and 3 at 2.60 Å) and 6 Mg (3 at 2.98 and 3 at 2.99 Å) [icosahedron]", "Zn2": "6 Zn at 2.58 Å, 3 Mg at 2.97 Å and 3 Ag at 2.99 Å [icosahedron]", "Zn3": "6 Zn at 2.50 to 2.60 Å, 5 Mg (2 at 2.98, 2 at 3.01 and 1 at 3.04 Å) and 1 Ag at 3.04 Å [icosahedron]", "Zn4": "6 Zn (2 at 2.50, 2 at 2.57 and 2 at 2.58 Å), 2 Ag at 2.96 Å and 4 Mg (1 at 2.96, 2 at 2.98 and 1 at 3.05 Å) [icosahedron]"}, "lowest_mixture_of_other_formulas": [{"formula": "MgZn2", "space_group": "P6_3/mmc", "share_of_atoms": 0.5, "formation_energy_eV_per_atom": -0.165, "structure_is_from": "the Materials Project"}, {"formula": "MgAgZn4", "space_group": "F-43m", "share_of_atoms": 0.5, "formation_energy_eV_per_atom": -0.109, "structure_is_from": "Alexandria"}], "energy_above_that_mixture_meV_per_atom": 0}, "notes_on_the_results": {"notes": ["The relaxed crystal is itself among the listed phases, one from Alexandria.", "No lower state came from starting with parallel spins."]}, "run_times": {"relaxation_and_ground_state": ["The learned potential PET-MAD, first guess at the structure, which DFT may not use (12 atoms): 13 s on 4 vCPUs (AMD EPYC).", "r²SCAN single point, 5 runs (12 atoms): from 18 s (240 k-points, light settings) to 39 s (576 k-points) on 4 vCPUs (AMD EPYC), summing to 2.2 min.", "r²SCAN relaxation, 2 runs (12 atoms, 4 steps): 10 s (243 k-points) and 16 s (576 k-points) on 16 vCPUs (AMD EPYC).", "r²SCAN single point with band energies (12 atoms, 288 k-points, bands at 173 k-points): 13 s on 16 vCPUs (AMD EPYC).", "Together these used 20 vCPU-minutes."]}}